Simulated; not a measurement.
{"formula": "BaGa2Sb2", "space_group": "R-3m", "property": "orbital make-up of the electronic states", "method": {"name": "r²SCAN+rVV10, with Löwdin's projections of the states", "program": "our DFT code", "known_error": "In our tests on 61 crystals, our DFT code and VASP agreed within 0.05 eV on a centre and 1 point on a share nine times in ten, but another choice of orbitals often changes a share by 10 to 60% of itself, and typically moves a centre by 0.1 eV, or by 0.3 for an early metal's d and 0.7 for a metal's p."}, "notes": ["Our DFT code projects the states on free atoms' orbitals, made orthogonal by Löwdin's method, and our own script averages over energy, so counts and shares are approximate.", "A shell's centre is the mean energy of the middle 80% of its filled states, over all its element's atoms, and its marks are the means around their 10% and 90% points. Its count includes its share of the bonds, so a formally empty shell has one too.", "Energies are from the Fermi level, and states are counted down to −17 eV. A shell may have gaps between its marks, so its centre is a mean and needn't be a level. Weight in a distant band can pull a mark far out, and the centre too.", "Densities of states are of both spins, and are converged to about 5%, except beside narrow peaks and in dips. Those at the Fermi level are averaged over about 0.1 eV, so beside a steep edge they take in its tail.", "The rest of the states lies in shells that aren't named, such as most elements' outer s, or in no orbital, as between the atoms. Most metals' empty p shells aren't projected on, so their neighbours' counts and shares take in part of that weight.", "The empty d shell of Ba is projected on for the shares, and not for the counts.", "The d shell of Ba is wide enough to take in part of the neighbours' states, so its weight at the Fermi level can be too high.", "These states are calculated without spin–orbit coupling, which would split Ba 5p and Sb 5p.", "The remaining notes are on the crystal's structure and ground state.", "The ground state's two gaps alone don't show whether spin–orbit coupling has inverted the bands."], "caution": "The crystal's structure or ground state is in some doubt; see the notes after the results.", "structure": {"cell": {"a": 4.424, "c": 27.201}, "sites": [["Ba", "3a", 0, 0, 0], ["Ga", "6c", 0, 0, 0.4553], ["Sb", "6c", 0, 0, 0.2468]], "relaxed_in": "r²SCAN+rVV10", "starting_structure": "a calculated one from the Alexandria database"}, "values": {"filled_shells": {"Ba 5p": {"electrons_per_atom": 6.0, "centre_eV": -14.45, "lower_mark_eV": -14.7, "upper_mark_eV": -13.9}, "Ga 4s": {"electrons_per_atom": 1.2, "centre_eV": -7.16, "lower_mark_eV": -10.6, "upper_mark_eV": -3.6}, "Ga 4p": {"electrons_per_atom": 2.0, "centre_eV": null, "lower_mark_eV": null, "upper_mark_eV": -1.7}, "Sb 5s": {"electrons_per_atom": 1.5, "centre_eV": -9.75, "lower_mark_eV": -11.1, "upper_mark_eV": -6.0}, "Sb 5p": {"electrons_per_atom": 3.9, "centre_eV": -2.91, "lower_mark_eV": -6.4, "upper_mark_eV": -1.4}}, "states_at_the_fermi_level_per_eV_per_atom": 0.006, "mean_states_per_eV_per_atom_in_ranges_from_the_fermi_level": {"−1.5 to 0 eV": 0.19, "−0.3 to 0 eV": 0.019, "0 to 0.3 eV": 0.026, "0 to 1.5 eV": 0.46}, "shares_at_the_fermi_level_percent": {"Sb 5p": 52, "Ga 4s": 19, "Ba 5d": 13, "Sb 5s": 8, "Ga 4p": 5, "the rest": 4}, "states_at_the_fermi_level_per_eV_per_atom_of_its_element": {"Ba 5d": 0.004, "Ga 4s": 0.003, "Ga 4p": 0.001, "Sb 5s": 0.001, "Sb 5p": 0.008}}, "ground_state": {"method": "r²SCAN+rVV10", "program": "our DFT code", "energy_above_hull_meV_per_atom": 60, "magnetic_order": "none"}, "notes_on_the_results": {"notes": ["Part of Ga 4p lies far down, among the s bands, which pull its lower mark down to −10.1 eV, and can pull its centre too, which comes out at −4.15 eV, so neither is given as a value.", "Within 1.5 eV of the Fermi level the density of states, per eV and atom and averaged over about 0.1 eV, is highest (0.88) at +1.10 eV. Within 1.5 eV of the Fermi level it is lowest (0.003) at +0.05 eV.", "The remaining notes are on the crystal's structure and ground state.", "The crystal lies 60 meV per atom above another structure of this formula, a measured one (COD 4319982) in space group Pnma.", "The ground state's bands, in r²SCAN+rVV10, touch or overlap only slightly, and that functional can close a real gap."]}, "run_times": {"this_property": ["Our DFT code, r²SCAN+rVV10 single point with density of states, 2 runs (5 atoms, 8×8×8 k-mesh, 17×17×17 k-mesh for the density of states): 26 to 27 s each on 16 vCPUs (Intel Xeon).", "Of these, the runs added for the analysis of the shells (methods run: r²SCAN+rVV10) used 7.2 vCPU-minutes.", "Of these, the runs added for the analysis of the Fermi level (methods run: r²SCAN+rVV10) used 6.9 vCPU-minutes.", "A calculation may also rest on runs that weren't added for it."]}}